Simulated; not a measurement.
{"formula": "La2HfPt3Ge4", "space_group": "P-4m2", "property": "optical response and colour of a metal", "method": {"name": "r²SCAN", "program": "dft", "known_error": "In our tests on 21 metals, its reflectance near 633 nm missed the measured one by 4 percentage points in the median, but by 19 to 28 in copper, TiN and AuAl₂, and in an earlier test by 38 in VN."}, "notes": ["The spectrum is that of independent particles, without local fields or spin–orbit coupling. The free electrons' damping isn't calculated, but taken as 0.1 eV. The transitions between bands are smeared by 0.1 eV, and their lifetimes, which would smooth peaks and dips, are left out.", "A reflectance is a flat surface's at normal incidence, and the colour is that of its mirror reflection in daylight. They and ε are means over polarisations. The film is free-standing and has that mean ε, and the sunlight is AM1.5G. The sphere is far smaller than the wavelength, and a value for a range is a mean over photon energy.", "r²SCAN misplaces the f levels of La, so the transitions from or to them are unreliable.", "The lowest plasmon is taken as the first energy at which ε₁ rises through zero with an ε₂ under 2, or under 5 if that zero is sharp. The strongest peak of energy loss can lie far higher. Over 8 eV ε₁ often grazes zero, so the plasmon can be many eV wide, and another zero could have counted. Its energy hasn't been tested against measurement."], "values": {"unscreened_plasma_energy_of_free_electrons_eV": 3.18, "least_unscreened_plasma_energy_over_polarisations_eV": 1.13, "polarisation_of_plasmon_and_onset": "across c", "lowest_plasmon_eV": 15.39, "interband_onset_eV": null, "reflectance_percent": {"450 nm": 47, "550 nm": 47, "633 nm": 52, "650 nm": 53}, "permittivity_at_633_nm": {"ε1": 1.5, "ε2": 20}, "interband_ε2": {"0.5 eV": 40, "0.75 eV": 25, "1 eV": 24, "1.25 eV": 22, "1.5 eV": 19, "2 eV": 18, "3 eV": 12, "5 eV": 8.8}, "colour_CIELAB": {"L*": 75, "a*": 1, "b*": 1, "C*": 2}, "sunlight_absorbed_by_an_opaque_piece_percent": 48, "daylight_through_a_10_nm_film_percent": 27, "width_of_hyperbolic_range_eV": 0.0, "absorption_of_a_small_sphere_in_water_um2_per_um3": {"400 to 700 nm": 15, "700 to 1350 nm": 5.9}, "mean_interband_ε2_from_800_to_2500_nm": 24}, "structure": {"cell": {"a": 4.319, "c": 10.851}, "sites": [["La", "2g", 0, 0.5, 0.2653], ["Hf", "1a", 0, 0, 0], ["Pt", "1b", 0.5, 0.5, 0], ["Pt", "2g", 0, 0.5, 0.618], ["Ge", "1c", 0.5, 0.5, 0.5], ["Ge", "1d", 0, 0, 0.5], ["Ge", "2g", 0, 0.5, 0.8519]], "relaxed_in": "r²SCAN", "starting_structure": "a calculated one from the Alexandria database"}, "ground_state": {"method": "r²SCAN", "program": "dft", "energy_above_hull_meV_per_atom": 71, "magnetic_order": "none"}, "notes_on_the_results": {"notes": ["The free electrons' plasma energy is 3.18 eV (3.8 across c and 1.1 along c). The plasmon is given for light polarised across c, where the crystal conducts best. That polarisation's ε₁ first rises through zero at 1.21 eV, but with an ε₂ of 20 that is too damped to count as a plasmon. The lowest zero that is sharp, or has little loss, is the plasmon at 15.39 eV.", "For light polarised across c, the ε₂ of the transitions between bands is already over 1 at 0.3 eV, the lowest energy that is looked at, so no onset is given. A clear window, in which it stays under 1 just above the plasmon, is looked for only where the plasmon lies under 5 eV.", "At 633 nm, by axis, ε is 2.4 + 18i across c and −0.20 + 22i along c. Depending on the polarisation, it reflects 50% across c and 56% along c, a contrast of 5 points by the unrounded values.", "The absorption of a small sphere of it in water has no strong, clear peak between 0.5 and 5 eV, but rises to 48 μm² per μm³ by 5 eV. The sphere's plasmon needs ε₁ near −3.5 and a small ε₂.", "From 4.44 eV to 6.21 eV, ε₁ is negative for one polarisation and positive for another, and that is the widest of several such stretches. But to count as hyperbolic it has to be larger in size than ε₂ in both, and no such range is 0.05 eV wide. Within that stretch it comes nearest at 5.84 eV, where ε is 1.2 + 8.0i across c and −2.0 + 8.1i along c."]}, "run_times": {"this_property": ["r²SCAN single point with independent-particle optics (10 atoms, 294 k-points, 147-point k-mesh for the optics, 183 bands, k·p interpolation between the k-points): 4.2 min on 4 vCPUs (Intel Xeon)."]}}